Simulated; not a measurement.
{"formula": "W2MoSe6", "space_group": "P-6m2", "property": "quasiparticle band gap", "method": {"name": "G₀W₀ from r²SCAN, without phonons or spin–orbit coupling, but for the values that name the coupling", "program": "dft", "known_error": "In our tests on nine chalcogenides, nitrides and silicides of early transition metals, G₀W₀ from r²SCAN missed the measured gap by 0.15 eV on average, and was usually too wide."}, "notes": ["For the gap with spin–orbit coupling, each band edge is moved as the coupling moves it in r²SCAN.", "The DFT code gives the quasiparticle levels, and our own scripts extrapolate them in plane waves and k-points and interpolate them onto a denser mesh of k-points.", "Coordinates of k are in the reciprocal axes of the conventional cell."], "structure": {"cell": {"a": 3.301, "c": 20.302}, "sites": [["W", "2g", 0, 0, 0.3232], ["Mo", "1c", "1/3", "2/3", 0], ["Se", "2g", 0, 0, 0.0817], ["Se", "2h", "1/3", "2/3", 0.2412], ["Se", "2h", "1/3", "2/3", 0.4052]], "relaxed_in": "r²SCAN+rVV10", "starting_structure": "a calculated one from the Alexandria database"}, "values": {"band_gap_eV": 1.5, "gap_type": "indirect", "valence_top_at": "A", "conduction_bottom_at": "near k = (0.18, 0.18, 0)", "least_direct_gap_eV": 1.76, "least_direct_gap_at": "H", "numerical_error_eV": 0.07, "quasiparticle_weight_at_valence_top": 0.75, "quasiparticle_weight_at_conduction_bottom": 0.76, "gap_between_the_same_states_in_r²SCAN_eV": 1.15, "gap_between_the_same_states_with_bare_exchange_eV": 5.6, "band_gap_with_spin_orbit_eV": 1.4, "valence_top_with_spin_orbit_at": "H", "least_direct_gap_with_spin_orbit_eV": 1.5}, "ground_state": {"method": "r²SCAN+rVV10", "program": "dft", "energy_above_hull_meV_per_atom": 11, "band_gap_eV": 1.13, "band_gap_with_spin_orbit_eV": 1.05, "magnetic_order": "none"}, "notes_on_the_results": {"notes": ["G₀W₀ starts from r²SCAN without rVV10, whose gap on this structure is 1.15 eV.", "On 98 k-points, with the screening and the empty bands cut off at 100 eV, G₀W₀'s gap is an unconverged 1.41 eV. Extrapolating the mesh, from 36 and 98 points, changes that by +0.01 eV. Extrapolating the basis, by runs with harder PAW files and cutoffs of up to 260 eV on a coarser mesh, and by a remainder that is fitted to higher cutoffs in small cells, changes it by +0.08 eV. An edge lies between the mesh's points, where the correction is interpolated. The numerical error is about ±0.07 eV, mostly from the basis.", "The remaining notes are on the crystal's structure and ground state.", "The crystal lies 11 meV per atom above another structure of this formula, one from our own calculations in space group Cmcm."]}, "run_times": {"this_property": ["G₀W₀@r²SCAN quasiparticle energies with their ground state, 4 runs (9 atoms): from 15 s (9 k-points, 504 bands, 100 eV screening cutoff) to 55 s (9 k-points, 1,005 bands, 165 eV screening cutoff) on 4 vCPUs (Intel Xeon), summing to 2.3 min.", "G₀W₀@r²SCAN quasiparticle energies with their ground state, 2 runs (9 atoms): 1.8 min (98 k-points, 504 bands, 100 eV screening cutoff) and 3.0 min (9 k-points, 1,907 bands, 260 eV screening cutoff) on 16 vCPUs (Intel Xeon).", "r²SCAN+rVV10 single point with band energies, 2 runs (9 atoms, 98 k-points): 10 s (bands at 2 k-points) and 15 s (bands at 19 k-points) on 4 vCPUs (Intel Xeon).", "r²SCAN single point, 2 runs (9 atoms): 13 s (98 k-points) and 17 s (242 k-points) on 4 vCPUs (AMD EPYC).", "r²SCAN single point with band energies, 2 runs (9 atoms, 98 k-points): 18 s (bands at 23 k-points) and 23 s (bands at 47 k-points) on 4 vCPUs (AMD EPYC).", "r²SCAN+SOC single point with band energies (9 atoms, 98 k-points, with a search for the band edges over many further k-points): 36 s on 16 vCPUs (Intel Xeon).", "r²SCAN single point with band energies (9 atoms, 98 k-points, bands at 3 k-points): 15 s on 4 vCPUs (Intel Xeon).", "Together these used 1.7 vCPU-hours."]}}